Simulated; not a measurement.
{"material": "an amorphous solid of 51.0% B₂O₃, 40.0% BaO, 9.0% Al₂O₃ by moles", "nominal_atomic_percent": {"Al": 4.74, "B": 26.84, "Ba": 10.53, "O": 57.89}, "how_its_cells_were_made": "The learned potential PET-MAD-S 1.6 cooled 6 melts of about 101 atoms (starting temperature 3200 to 3700 K) at 89 to 100 K/ps, with its pressure corrected to DFT's, to 45% of their starting temperature, and then to 300 K in a few ps. VASP, in r²SCAN+rVV10 without spin, then relaxed each glass's atoms and volume at 0 K. Springs kept the hot anions from pairing. So fast a quench leaves more disorder than a real glass has, and the composition may really crystallise or unmix.", "caution": "Some of these results are doubtful; see the notes after them.", "cells": 6, "density": {"method": "The volume that VASP's r²SCAN+rVV10 gave after the learned potential's quench.", "known_error": "It was 4% from the measured density (root mean square) in 45 oxide glasses and dense films.", "g_per_cm3": 3.42}, "thermal_conductivity": {"method": "Calculated by the harmonic theory of Allen and Feldman, in r²SCAN+rVV10 without spin, by our plane-wave PAW DFT code. That relaxed each cell's atoms again at its volume, to 0.003 eV/Å, and found its force constants by perturbation theory, at 500 eV and Γ. They were interpolated to 4×4×4 wavevectors, with the long-ranged forces of the Born charges. A mode's diffusivity sums its couplings to the others by the heat flux, and we gave that sum's delta function a Gaussian's standard deviation of 1.6 to 1.7 meV, which is four spacings of the lower half of the modes. The modes have Bose–Einstein statistics, and the structure is frozen at every temperature. Anharmonicity, the long free paths of sound waves, any electrons' heat and a film's interfaces are left out.", "known_error": "It usually reads low, and it failed its check on films. For about 55 bulk oxide glasses at room temperature, it gave a median 0.8 of the measured value, and 0.65 to 1.1 for eight in ten. About a quarter of those were measured as diffusivities, which we multiplied by our own heat capacities. For 19 oxide and nitride films the median was 0.8 too, but that range was 0.5 to 1.6, and it predicted the changes between one laboratory's films no better than assuming none. In–Zn and In–Ga–Zn oxides read 0.45 to 0.75, and no oxide of Hf or Zr could be checked. Other temperatures are nearly unchecked, and the cold values can be much lower still, as Si₃N₄'s was at 100 K.", "numerical_tests": "In tests on three to fourteen oxide cells each, other k-points, a higher cutoff or HSE06 moved the value at 300 K by under 2%. Twice the atoms moved Al₂O₃'s by 2%, and SiO₂'s by −1 ± 8%. VASP's force constants, with our own sum, agreed within 3% in two cells.", "cautions": ["Some of these results are doubtful; see the notes after them."], "at_300_k_w_per_m_k": 0.446, "its_standard_error_over_the_cells": 0.02, "by_cell_at_300_k_w_per_m_k": {"1": 0.434, "2": 0.521, "3": 0.413, "4": 0.464, "5": 0.431, "6": 0.416}, "thermal_diffusivity_at_300_k_mm2_per_s": 0.244, "by_temperature_w_per_m_k": {"100 K": 0.277, "150 K": 0.341, "200 K": 0.386, "250 K": 0.419, "300 K": 0.446, "400 K": 0.487, "500 K": 0.515, "600 K": 0.536}, "notes_on_the_results": {"cautions": ["In cells 2, 4 and 5, some interpolated modes away from Γ are imaginary, and are left out."]}}, "minimum_thermal_conductivity": {"method": "Cahill and Pohl's formula, for comparison, with the speeds of sound from Voigt's averages of VASP's r²SCAN+rVV10 elastic constants. For those a learned potential proposed how the ions follow a strain.", "known_error": "For about 75 oxides and nitrides, the value at 300 K was a median 1.0 times the measured one, and 0.7 to 1.6 for eight in ten. Such cells' Young's moduli average about a fifth under the measured ones, so the speeds are probably a tenth low.", "longitudinal_and_transverse_speeds_km_per_s": [4.2, 2.19], "at_300_k_w_per_m_k": 0.78, "at_high_temperature_w_per_m_k": 0.84}, "thermodynamics": {"method": "Our harmonic sums over the same r²SCAN+rVV10 modes of our DFT code, at constant volume.", "known_error": "They weren't checked against measurements. They leave out anharmonicity, expansion, the glass transition and the configurational entropy.", "heat_capacity_j_per_g_k": {"100 K": 0.244, "150 K": 0.335, "200 K": 0.411, "250 K": 0.477, "300 K": 0.533, "400 K": 0.623, "500 K": 0.687, "600 K": 0.734}, "vibrational_entropy_at_300_k_j_per_k_and_mole_of_atoms": 17.2, "zero_point_energy_mev_per_atom": 106.0}, "vibrations": {"method": "Our sums over the same harmonic r²SCAN+rVV10 modes and Allen–Feldman diffusivities of our DFT code, with the cells pooled. A participation ratio is 1 where all atoms share a mode's energy equally.", "known_error": "They weren't checked against measurements. In four cells of various glasses, VASP's wavenumbers agreed within about 5 cm⁻¹ (root mean square). So small a cell describes the lowest band poorly, and overstates a localised mode's participation ratio.", "columns": ["per cent of the modes", "their mean diffusivity in mm²/s", "per cent of the conductivity at 300 K", "their mean participation ratio at Γ", "per cent of the infrared intensity at Γ, by the Born charges of every cell"], "by_wavenumber_per_cm": {"0 to 100": [11.7, 0.439, 34.9, 0.18, 0.8], "100 to 200": [15.3, 0.283, 28.4, 0.31, 3.4], "200 to 300": [10.3, 0.22, 14.0, 0.29, 2.2], "300 to 400": [6.8, 0.177, 6.6, 0.27, 1.8], "400 to 500": [6.3, 0.155, 4.6, 0.28, 1.7], "500 to 600": [7.1, 0.129, 3.7, 0.27, 3.0], "600 to 700": [7.8, 0.114, 2.9, 0.23, 4.2], "700 to 800": [8.1, 0.105, 2.2, 0.2, 5.7], "800 to 900": [3.8, 0.104, 0.8, 0.16, 5.1], "900 to 1000": [3.6, 0.087, 0.5, 0.13, 5.4], "1000 to 1100": [3.4, 0.094, 0.4, 0.11, 7.0], "1100 to 1200": [3.2, 0.103, 0.3, 0.09, 13.2], "1200 to 1300": [3.2, 0.123, 0.2, 0.09, 11.6], "1300 to 1400": [3.4, 0.118, 0.2, 0.08, 14.2], "1400 to 1500": [4.2, 0.208, 0.3, 0.1, 15.4], "1500 to 1600": [1.4, 0.149, 0.1, 0.07, 4.1], "1600 to 1700": [0.1, 0.0, 0.0, 0.03, 0.0], "1900 to 2000": [0.2, 0.014, 0.0, 0.02, 0.8], "2000 to 2100": [0.1, 0.018, 0.0, 0.02, 0.3]}}, "dielectric_response": {"method": "Perturbation theory in r²SCAN+rVV10 by our DFT code, on a shifted 2×2×2 mesh, with the ions' part from the harmonic modes at Γ. One soft mode can dominate that part in a cell, so these are medians over every cell.", "known_error": "These weren't themselves checked against measurements. In 356 oxide cells both constants were a median 2% above those of a method in VASP, whose static constant erred by about 25% against measured oxides. That one was 1.6 to 1.8 times too high for five of nine films with much La or Zr, and only 0.4 to 0.6 of the four highest measured constants, those of Nb₂O₅, SrTa₂O₆, LaLuO₃ and a bismuth borate.", "electronic_dielectric_constant": 2.6, "static_dielectric_constant": 7.54, "mean_born_charges_e": {"Al": 2.72, "B": 2.12, "Ba": 2.63, "O": -1.69}}, "notes_on_the_results": {"caution": ["In these cells, as last relaxed in r²SCAN+rVV10 by our DFT code, boron has only two neighbours within 2 Å at 4 of 163 sites. The learned potential's fast quench often leaves such atoms, which a real glass needn't have. In r²SCAN+rVV10, cells with them typically have a harmonic mode at 1,800 to 2,100 cm⁻¹, which cells without them lack."]}, "run_times": ["r²SCAN+rVV10 relaxation, perturbation theory with a field and Allen–Feldman sums in our DFT code, 6 runs (100 to 102 atoms): 400 to 604 s each on 16 vCPUs (AMD EPYC)."]}